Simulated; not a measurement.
{"material": "amorphous Ca₀.₆Hf₀.₄O₁.₄ on InAs", "family": "amorphous insulators on silicon, germanium and other cubic channels", "design": {"channel": "InAs", "host": "Ca", "guest": "Hf", "share": 0.4, "nitrogen": 0}, "what": "band alignment of amorphous Ca₀.₆Hf₀.₄O₁.₄ and InAs(001), as the mean of 10 stacks", "method": "A stack is periodic, with two abrupt interfaces on InAs(001), and has no native oxide, interlayer, hydrogen or fixed charge. Both of the channel's faces end in In. The insulator has just enough extra anions to take the electrons of the faces' cut bonds. The insulator was melted and quenched between the faces by the learned potential PET-MAD, with every mass set to 25 u, under restraints that keep the channel whole, its back bonds free of anions, the anions apart and the film unpolarised. Then r²SCAN relaxed it for up to about eight steps at one k-point, with the channel's inner planes held, and lined up the two sides by the potentials at their atoms. The insulator's edges are medians over 6 cells of the glass alone, which PET-MAD quenched and r²SCAN relaxed. They are from PBE0 with 1/ε∞ of exact exchange, in one snapshot of PET-MAD's zero-point and 300 K vibrations. The channel's edges are HSE06's at r²SCAN's lattice, with the valence edge raised as spin–orbit coupling raises r²SCAN's. The code is our DFT code, but for the channel's lattice and spin–orbit shift and the glass's ε∞, which are VASP's. The optical permittivity is from r²SCAN in VASP.", "check_against_measurements": {"summary": "This method failed its check, against internal photoemission from one group on 12 channels and photoemission from seven groups on silicon. Between channels, a change in the insulator's conduction edge over the channel's valence edge was 0.68 eV off (root mean square), where 0.5 was allowed and predicting no change gives 0.70. A change of insulator was 0.69 eV off for electrons, against 0.64, and 0.87 for holes, against 0.92. Without silica, both were about twice as far off as predicting no change. Against internal photoemission, the conduction edges of insulators other than silica lay 0.5 eV too low on silicon, on average, and 0.5 eV too high on germanium. Barriers for holes were 0.7 eV too high on average, and Al₂O₃'s and HfO₂'s on silicon 0.9 to 2.3 eV too high. Nine of the alloy channels weren't compared, SiGe among them. The channel's gap, which the barrier for electrons subtracts, is unchecked, as are the density, the permittivity and the bonds.", "properties": {}}, "caveats": ["The potential feels no long-range field, and it sets where the ions near the interface end up, and so the interface's dipole. Melting eight pairs again in r²SCAN moved their mean barriers by up to 0.7 eV, and the standard errors leave that out.", "A stack has a gap if r²SCAN gives it over 0.3 eV at its one k-point. The others are averaged in, and the mean is unsound if they are the majority.", "By our own rule, a cell is partly crystallised if its cations' strongest Bragg peak is over half a perfect crystal's. Glassy ones have 0.15 to 0.4 of it, and some lie between.", "The hybrid's gaps of these glasses can miss those of real films by about 2 eV either way. Silica's is 9.9 eV against a measured 8.9 (Afanas'ev and Stesmans, 2000)."], "percent_of_stacks_with_a_gap": 100.0, "channel_gap_ev": 0.236, "values": {"electron_barrier_ev": 3.398, "hole_barrier_ev": 2.322, "insulator_gap_ev": 5.956, "density_g_cm3": 5.374, "optical_permittivity": 3.384}, "standard_errors_of_sampling": {"electron_barrier_ev": 0.118, "hole_barrier_ev": 0.107, "insulator_gap_ev": 0.067, "density_g_cm3": 0.078, "optical_permittivity": 0.05}, "standard_deviation_between_stacks_ev": 0.265, "with_the_glass_edges_from": {"r2scan": {"electron_barrier_ev": 2.734, "hole_barrier_ev": 1.095}, "hse06": {"electron_barrier_ev": 3.019, "hole_barrier_ev": 1.796}, "dielectric_dependent_pbe0_at_rest": {"electron_barrier_ev": 3.473, "hole_barrier_ev": 2.482}}, "partly_crystallised_but_counted_with_the_rest": {"stacks": "0 of 10", "cells_of_the_glass": "0 of 6"}, "definitions": "The barrier for holes is the channel's valence edge less the insulator's, and that for electrons is the insulator's conduction edge less the channel's. By our own rule, the glass's valence edge passes over one filled level for every 20 anions, which in oxides usually puts it 0.2 to 0.7 eV under the highest, and with nitrogen can put it further. Its conduction edge passes over up to as many empty levels that are spread over fewer than ten atoms.", "run_times": ["r²SCAN and HSE06 on the channel's crystal in our DFT code (8 atoms): 52 s on 16 vCPUs (AMD EPYC).", "melt, quench and vibrations of the glass with PET-MAD, 6 runs (108 atoms): 1,564 to 2,542 s each on 4 vCPUs (AMD EPYC).", "r²SCAN relaxation of the glass in our DFT code, 6 runs (108 atoms): 190 to 633 s each on 16 vCPUs (AMD EPYC, Intel Xeon).", "levels of the glass in our DFT code, once with HSE06 and twice with dielectric-dependent PBE0, 6 runs (108 atoms): 453 to 905 s each on 16 vCPUs (AMD EPYC, Intel Xeon).", "melt and quench of the insulator on the channel with PET-MAD, 10 runs (256 atoms): 740 to 1,369 s each on 16 vCPUs (AMD EPYC, Intel Xeon).", "r²SCAN relaxation of the stack in our DFT code, 10 runs (256 atoms): 409 to 1,221 s each on 16 vCPUs (AMD EPYC, Intel Xeon)."]}